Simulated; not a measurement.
{"formula": "SrYAgS3", "space_group": "C2/m", "property": "Seebeck coefficient against doping and temperature", "of": {"carriers": "holes"}, "method": {"name": "Boltzmann equation at a constant relaxation time, on HSE06's bands with spin–orbit coupling, as our own script fitted them to its levels and r²SCAN's", "program": "The DFT code and BoltzTraP2 26.3.1", "known_error": "In our only tests with gaps over 1 eV in r²SCAN, on three oxides and TiCoSb, whose gaps reach 2.2 eV, it fell short of all 14 measured coefficients, typically by a third. Our checks add no k-points between the lines that a note describes, so a value can occasionally be off by several times what they show, above all where many bands cross near an edge, as in a supercell."}, "notes": ["Each mass is that of one parabolic band with as many holes and the same conductivity or Seebeck coefficient.", "While one sign of carrier conducts, the coefficient depends on how the relaxation time changes with energy, and not on its length. The second set of values has scattering in proportion to the density of states, which in doped crystals missed measurements by more, nearly always falling short, and sometimes had the wrong sign.", "The highest power factor is sought among the dopings of 10¹⁷ to 10²¹ per cm³ that give the coefficient the carriers' own sign, and leave the Fermi level within 0.5 eV of the gap.", "Doping only moves the Fermi level in the static crystal's bands, which is crude at 10²¹ per cm³. Phonon drag and polarons are left out, and whether the crystal can be so doped or so heated isn't calculated.", "The remaining notes are on the crystal's structure and ground state.", "r²SCAN puts Cu's and Ag's filled d levels too high, so such a compound's gap is typically 0.6 to 1.1 eV too narrow, and can close."], "caution": "Some of these results are doubtful; see the notes after them.", "values": {"net_doping_per_cm3": [1e+18, 1e+19, 1e+20, 1e+21], "seebeck_coefficient_microvolt_per_K": {"300 K": [507, 310, 124, 11], "600 K": [575, 377, 182, 26], "900 K": [612, 414, 217, 46]}, "seebeck_coefficient_with_scattering_by_density_of_states_microvolt_per_K": {"300 K": [471, 278, 110, -22], "600 K": [552, 354, 162, -24], "900 K": [586, 388, 190, -8]}, "seebeck_coefficient_by_axis_microvolt_per_K": {"best conducting": {"300 K": [504, 308, 122, 9], "600 K": [572, 374, 179, 20], "900 K": [609, 410, 213, 37]}, "second": {"300 K": [514, 317, 128, 5], "600 K": [579, 381, 185, 13], "900 K": [613, 415, 217, 33]}, "third": {"300 K": [null, null, null, 102], "600 K": [null, null, null, 176], "900 K": [null, null, 405, 208]}}, "conductivity_over_relaxation_time_1e18_per_ohm_m_s": {"300 K": [0.045, 0.44, 4.2, 24], "600 K": [0.04, 0.4, 3.8, 22], "900 K": [0.035, 0.35, 3.3, 19]}, "conductivity_over_relaxation_time_by_axis_1e18_per_ohm_m_s": {"best conducting": {"300 K": [0.09, 0.89, 8.3, 44], "600 K": [0.079, 0.79, 7.5, 41], "900 K": [0.068, 0.68, 6.5, 36]}, "second": {"300 K": [0.042, 0.42, 4.1, 24], "600 K": [0.039, 0.39, 3.8, 22], "900 K": [0.035, 0.35, 3.4, 19]}, "third": {"300 K": [null, null, null, 2.8], "600 K": [null, null, null, 3.3], "900 K": [null, null, 0.14, 3.7]}}, "undoped_seebeck_coefficient_microvolt_per_K": {"900 K": -268}, "undoped_seebeck_coefficient_with_scattering_by_density_of_states_microvolt_per_K": {"900 K": -696}, "undoped_seebeck_coefficient_by_axis_microvolt_per_K": {"best conducting": {"900 K": -66}, "second": {"900 K": -386}, "third": {"900 K": -992}}, "undoped_conductivity_over_relaxation_time_1e18_per_ohm_m_s": {"900 K": 8.6e-05}, "undoped_conductivity_over_relaxation_time_by_axis_1e18_per_ohm_m_s": {"best conducting": {"900 K": 0.00014}, "second": {"900 K": 9.9e-05}, "third": {"900 K": 2.2e-05}}, "undoped_carriers_of_each_sign_per_cm3": {"900 K": 920000000000000.0}, "fermi_level_below_the_valence_band_top_eV": {"300 K": [-0.09, -0.03, 0.06, 0.35], "600 K": [-0.23, -0.11, 0.03, 0.33], "900 K": [-0.39, -0.21, -0.02, 0.29]}, "conductivity_mass_in_electron_masses": {"300 K": [0.63, 0.64, 0.68, 1.2], "600 K": [0.71, 0.71, 0.74, 1.3], "900 K": [0.81, 0.81, 0.85, 1.4]}, "seebeck_mass_in_electron_masses": {"300 K": [1.1, 1.1, 1.0, 0.37], "600 K": [0.94, 0.94, 0.88, 0.43], "900 K": [0.84, 0.83, 0.8, 0.52]}, "highest_power_factor_over_relaxation_time_1e10_W_per_m_K2_s": {"300 K": 6.8, "600 K": 13, "900 K": 16}, "doping_at_that_power_factor_per_cm3": {"300 K": 6e+19, "600 K": 1e+20, "900 K": 2e+20}, "seebeck_coefficient_at_that_power_factor_microvolt_per_K": {"300 K": 162, "600 K": 172, "900 K": 179}, "gap_of_these_bands_eV": 1.78}, "structure": {"cell": {"a": 17.332, "b": 3.971, "c": 8.362, "beta": 103.61}, "sites": [["Ag", "4i", 0.021, 0, 0.7119], ["Sr", "4i", 0.3668, 0, 0.9297], ["Y", "4i", 0.3354, 0, 0.4137], ["S", "2a", 0, 0, 0], ["S", "2d", 0, 0.5, 0.5], ["S", "4i", 0.1724, 0, 0.3614], ["S", "4i", 0.1802, 0, 0.819]], "relaxed_in": "r²SCAN", "starting_structure": "a calculated one, made by putting other elements into a structure from the Materials Project or the Crystallography Open Database and relaxing it with the learned potential PET-OMat"}, "ground_state": {"method": "r²SCAN", "program": "dft", "energy_above_hull_meV_per_atom": 4, "magnetic_order": "none"}, "notes_on_the_results": {"notes": ["The bands are r²SCAN's, corrected by a fit to HSE06's own levels at 36 k-points. Near the edges the fit misses a point that is left out of it by about 1 meV, on average.", "The bands have a gap of 1.78 eV, against a gap of 1.17 eV in r²SCAN with spin–orbit coupling.", "Within 0.3 eV of their top, the valence bands have maxima at Γ (one valley).", "The sums count the calculated bands' states within 1.2 eV of the band edges, with BoltzTraP2's limit on the Fermi function's argument (fd._FD_XMAX) set to 60. For the second set, our script finds the mean squared velocity at each energy in bins of 0.005 meV, on up to eight randomly shifted k-meshes.", "BoltzTraP2 interpolated the bands from 456 k-points that symmetry leaves distinct, and misses further points near the edges by about 1 meV. The crystal's lattice planes lie up to 8.4 Å apart, so each k-point near a band edge was put on a line of 16 across the zone, at right angles to those planes. As a check, the sums were repeated with lines of half as many, and with a Fourier series that is smoother from one line to the next, each time with other random shifts. That changes the given tables of Seebeck coefficients and conductivities by 2% or less, with a coefficient's size taken as at least 86 μV/K and at most 500. The values along an axis are null wherever it conducts under 2% as well as the best, since the fit's errors of a few meV can exceed the bands' own dispersion along it.", "The undoped values hang on the gap, and the coefficient above all on the assumption that electrons and holes have the same relaxation time. At 900 K they hold only for a perfect crystal, since a real one's defects can outnumber so few carriers. At 300 and 600 K so few carriers cross the gap that they aren't given.", "The values without an axis are for grains of all orientations side by side. In so low a symmetry the axes are the conductivity's principal ones, which are found anew at each doping and temperature. It can conduct under 5% as well along the third as it does at best, so the coefficient there is of little use."]}, "run_times": {"this_property": ["r²SCAN+SOC single point with band energies, 4 runs (12 atoms, 36 k-points): from 12 s (bands at 6 k-points) to 59 s (bands at 104 k-points) on 16 vCPUs (AMD EPYC), summing to 2.4 min.", "Gaussian-process model of a hybrid's correction to the bands, 3 runs: 1 to 2 s each on 4 vCPUs (AMD EPYC), summing to 4 s.", "HSE06+SOC single point with band energies, 2 runs (12 atoms, 15 k-points, light settings): 95 s (bands at 12 k-points) and 1.7 min (bands at 18 k-points) on 16 vCPUs (AMD EPYC).", "r²SCAN+SOC single point with band energies, 2 runs (12 atoms, 36 k-points, bands at 122 k-points): 88 s to 10 min each on 16 vCPUs (Intel Xeon).", "BoltzTraP2, band interpolation and Boltzmann transport, 3 runs (12 atoms, 8 bands): from 11 s to 16 s (both of those: 456 irreducible k-points) on 4 vCPUs (AMD EPYC), summing to 40 s.", "BoltzTraP2, band interpolation and search for valleys (12 atoms, 8 bands, 218 irreducible k-points): 3 s on 4 vCPUs (AMD EPYC).", "Together these used 4.6 vCPU-hours."]}}